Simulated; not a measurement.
{"formula": "La8PtGe5", "space_group": "I-4", "property": "electric field gradients and quadrupole couplings", "method": {"name": "r²SCAN", "program": "dft", "known_error": "These runs use's own PAW data, which differ from the ground state's."}, "notes": ["The gradients are for atoms at rest. Vzz is the tensor's principal value of largest size. A coupling is the size of eQVzz/h, for the isotope's tabulated quadrupole moment Q (Stone, IAEA, INDC(NDS)-0833, 2021). A site's number counts its element's sites in the structure's order.", "Spin–orbit coupling is left out, which can move the gradients at and beside Pt. In our tests it moved some heavy elements' by next to nothing, and Bi's in Bi₂Se₃ by over half.", "At La1, La2, Ge1 and Ge2, a coarser mesh of k-points may change the gradient by up to a quarter, or by 0.04 × 10²¹ V/m² where it is small.", "We haven't compared a gradient at Pt with measurement, so the known error doesn't cover it."], "caution": "Some of these results are doubtful; see the notes after them.", "structure": {"cell": {"a": 9.261, "c": 9.547}, "sites": [["La", "8g", 0.0655, 0.3058, 0.9417], ["La", "8g", 0.0674, 0.1842, 0.3161], ["Pt", "2a", 0, 0, 0], ["Ge", "2c", 0, 0.5, 0.25], ["Ge", "8g", 0.1211, 0.252, 0.6252]], "relaxed_in": "r²SCAN", "starting_structure": "a calculated one from the Alexandria database"}, "values": {"sites": {"La1": {"Vzz_1e21_V_per_m2": -8.43, "asymmetry": 0.75, "isotope": "139La", "quadrupole_coupling_size_MHz": 42.0, "highest_NQR_line_MHz": 8.46}, "La2": {"Vzz_1e21_V_per_m2": 5.64, "asymmetry": 0.82, "isotope": "139La", "quadrupole_coupling_size_MHz": 28.1, "highest_NQR_line_MHz": 5.58}, "Pt": {"Vzz_1e21_V_per_m2": -59.9, "asymmetry": 0.0, "Vzz_axis": "along c"}, "Ge1": {"Vzz_1e21_V_per_m2": 5.45, "asymmetry": 0.0, "isotope": "73Ge", "quadrupole_coupling_size_MHz": 25.8, "highest_NQR_line_MHz": 4.3}, "Ge2": {"Vzz_1e21_V_per_m2": 4.06, "asymmetry": 0.59, "isotope": "73Ge", "quadrupole_coupling_size_MHz": 19.2, "highest_NQR_line_MHz": 3.11}}}, "ground_state": {"method": "r²SCAN", "program": "dft", "energy_above_hull_meV_per_atom": 29, "magnetic_order": "none"}, "notes_on_the_results": {"notes": ["By Löwdin's projections in the DFT code, Pt's d orbitals hold 9.01 electrons, and dxy + dx²−y² − (dxz + dyz)/2 − dz² is −0.05, with z along the axis of Vzz. These counts move charge from anions to cations, so they compare only between sites with like neighbours, and to about 0.03 electron. A positive imbalance makes Vzz more positive, but uneven p orbitals, which aren't counted, often outweigh it.", "The gradient at Pt is what is left of large parts that cancel.", "Where the asymmetry is near 1, Vzz's sign and axis say little."]}, "run_times": {"this_property": ["r²SCAN single point with electric field gradients (14 atoms, 500 k-points): 6.2 min on 4 vCPUs (Intel Xeon).", "r²SCAN single point with electric field gradients on a coarser k-mesh as a check (14 atoms, 6×6×6 k-mesh): 59 s on 4 vCPUs (Intel Xeon).", "r²SCAN single point (14 atoms, 6×6×6 k-mesh): 31 s on 16 vCPUs (AMD EPYC).", "Together these used 37 vCPU-minutes."]}}